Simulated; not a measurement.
{"layers_of": "CN", "formula": "CN", "series": "Only the coverage changes.", "face": "Rh(100)", "about": "Part of a network of reactions for the thermal atomic layer deposition of Rh on itself. The slab was cut from the crystal at rev-vdW-DF2's lattice (a = 3.811 Å), and is 7.6 Å thick, with its lowest 60% of atoms held. In rev-vdW-DF2 its surface energy is 14% above that of the lowest face that was tried, (111). In rev-vdW-DF2's tests of this slab with Cl, CO and an adatom, a finer k-mesh than the energies' moved an energy of adsorption by up to 0.01 eV (0.6%), a wider cell (where the site was the same) by 0.007 eV (0.4%), and more held layers by 0.02 eV (1.1%), where the percentages are of those energies' mean size.", "method": "Plane-wave PAW DFT in our DFT code. rev-vdW-DF2 made the structures and vibrations, from starts that learned potentials proposed, and r²SCAN+rVV10, optB88-vdW and RPBE are single points on those structures. optB88-vdW is close kin to rev-vdW-DF2, so their agreement shows little. RPBE has no dispersion, so it binds large fragments too weakly, to the slab and to each other. A star marks what is adsorbed. Energies are electronic, with no zero-point energy unless they say so. PET-MAD ran with D3 dispersion. The slab is Rh80, with its lowest 48 atoms held, in a cell of 1.16 nm² by 25 Å, with a dipole correction. Its k-mesh is 2×2 shifted for structures and 3×3 for energies, which are extrapolated from a Gaussian smearing of 0.2 eV. Each energy had a search for lower electronic states. rev-vdW-DF2's also tested for a magnet, and the other methods have spin only where it found one. Each layer is the lowest that was found with every copy whole and touching the slab, and with no atom of the slab over about 1.8 Å from its site. It has to repeat with the cell, so an order that doesn't fit is missed. Copies may not come within bonding distance, of about 1.25 single bonds, except by metal, Si or B atoms, or as bare P. Nothing here tests a layer against breaking up, or against a compound of the film.", "known_errors": ["Against 9 binding energies of H, O and small molecules on Ru, Rh and Ir, derived from measurements, the mean absolute error was 0.33 eV (29% of the mean size) in rev-vdW-DF2, 0.49 (43%) in r²SCAN+rVV10, 0.33 (29%) in optB88-vdW and 0.29 (25%) in RPBE. In rev-vdW-DF2, all of them were too strong. RPBE's error is mostly that of NH₃ and two alkanes, which it binds too weakly or not at all. In rev-vdW-DF2, 7 differences between them of over 0.2 eV (0.61 on average) were 25% off, and 100% had the right sign. So rev-vdW-DF2 missed our pass mark (0.2 eV and 25%, with differences under 50% off and 85% right in sign). Trends between faces are barely tested. No measured case had a halogen, a precursor or a large ligand, or was on Mo or a compound.", "Against the 7 densest layers seen in vacuum on Ru and Rh, the mean absolute error was 0.10 of a layer (17% of the mean size) in rev-vdW-DF2, 0.14 (23%) in r²SCAN+rVV10, 0.10 (17%) in optB88-vdW and 0.08 (14%) in RPBE. Ours end where one more molecule binds by under 30 kT, partly at assumed temperatures, and Cl's and Br's were 56% and 31% too dense in rev-vdW-DF2, though slow sticking may limit the measured ones. Against 2 measured falls of binding with coverage on Ru, the mean absolute error was 0.18 eV (41% of the mean size) in rev-vdW-DF2, 0.15 (34%) in r²SCAN+rVV10, 0.18 (40%) in optB88-vdW and 0.07 (16%) in RPBE. So rev-vdW-DF2 met our pass mark (20% in the layers, and 0.2 eV and 50% in the falls). No measured case was of a large ligand, or on Mo or a compound.", "For 42 random fragments and faces, a search twice as long from another seed differed by 0.010 eV a copy on average over 216 counts (4% of their mean change with coverage), and 0.24 at worst, where no atom of the slab had moved by over 0.8 Å. Where one had, it was 0.037 eV a copy on average over 69 counts (11% of their mean change with coverage), and 0.23 at worst.", "In 54 random cases with no spin in the narrower cells, VASP's r²SCAN+rVV10 gave the changes in a copy's mean energy with coverage within 0.011 eV of this program's on average (2.4% of their mean size), and 0.05 eV at worst."], "search": "At each count the learned potential PET-MAD began 80 to 128 relaxations, of ordered and random arrangements and of changes to the lowest. Another learned potential also ranked the lowest, with short anneals. DFT relaxed up to 4 of each count, and a lower one may exist.", "reaction": "CH4(g) + NH3(g) → CN* + 3.5 H2(g)", "how_to_read": "A further copy's energy is the mean for those added since the row before. Structures have z from the clean slab's highest atom. Only the last listed copy vibrates, with everything else still, and it needn't be a typical one.", "clean_face_in_rev-vdW-DF2": {"sides_Å": [[10.78, 0.0], [0.0, 10.78]], "repeats_of_its_smallest_cell": 16, "work_function_eV": 5.37, "highest_atoms_Å": "Rh 1.35 1.35 -1.82; Rh 1.35 4.04 -1.82; Rh 1.35 6.74 -1.82; Rh 1.35 9.43 -1.82; Rh 4.04 1.35 -1.82; Rh 4.04 4.04 -1.82; Rh 4.04 6.74 -1.82; Rh 4.04 9.43 -1.82; Rh 6.74 1.35 -1.82; Rh 6.74 4.04 -1.82; Rh 6.74 6.74 -1.82; Rh 6.74 9.43 -1.82; Rh 9.43 1.35 -1.82; Rh 9.43 4.04 -1.82; Rh 9.43 6.74 -1.82; Rh 9.43 9.43 -1.82; Rh 0.00 0.00 0.00; Rh 0.00 2.70 0.00; Rh 0.00 5.39 0.00; Rh 0.00 8.09 0.00; Rh 2.70 0.00 0.00; Rh 2.70 2.70 0.00; Rh 2.70 5.39 0.00; Rh 2.70 8.09 0.00; Rh 5.39 0.00 0.00; Rh 5.39 2.70 0.00; Rh 5.39 5.39 0.00; Rh 5.39 8.09 0.00; Rh 8.09 0.00 0.00; Rh 8.09 2.69 0.00; Rh 8.08 5.39 0.00; Rh 8.09 8.09 0.00"}, "layers": [{"copies": 1, "per_nm²": 0.9, "each_further_copy_eV": {"rev-vdW-DF2": 1.44, "r²SCAN+rVV10": 1.53, "optB88-vdW": 1.44, "RPBE": 2.12, "range": "0.68 eV, 42% of their mean size (0.09 eV without RPBE)", "signs": "agree"}, "in_rev-vdW-DF2": {"copies_by_their_bonds": {"C to 4 Rh; N to 2 Rh": 1}, "bonds_to_the_slab_Å": {"C–Rh": "2.00 to 2.46", "N–Rh": "2.10"}, "mean_bader_charge_e": -0.66, "work_function_eV": 5.54, "largest_move_of_a_slab_atom_Å": 0.11, "the_last_copy's_wavenumbers_cm-1": "215 313 325 377 405 1428", "structure_Å": "C 9.43 4.39 1.11; N 9.43 3.20 1.55"}}, {"copies": 4, "per_nm²": 3.4, "each_further_copy_eV": {"rev-vdW-DF2": 1.51, "r²SCAN+rVV10": 1.6, "optB88-vdW": 1.52, "RPBE": 2.21, "range": "0.70 eV, 41% of their mean size (0.09 eV without RPBE)", "signs": "agree"}, "mean_of_all_copies_eV": {"rev-vdW-DF2": 1.5, "r²SCAN+rVV10": 1.58, "optB88-vdW": 1.5, "RPBE": 2.19}, "in_rev-vdW-DF2": {"copies_by_their_bonds": {"C to 4 Rh; N to 2 Rh": 4}, "bonds_to_the_slab_Å": {"C–Rh": "2.01 to 2.42", "N–Rh": "2.11"}, "to_the_nearest_other_copy_Å": "4.23", "mean_bader_charge_e": -0.64, "work_function_eV": 6.05, "largest_move_of_a_slab_atom_Å": 0.09, "the_last_copy's_wavenumbers_cm-1": "220 309 324 367 403 1439", "structure_Å": "C 7.04 4.04 1.10; N 5.86 4.04 1.56; C 9.73 9.43 1.10; N 8.55 9.43 1.56; C 1.65 4.04 1.10; N 0.47 4.04 1.56; C 4.34 9.43 1.10; N 3.16 9.43 1.56"}}, {"copies": 6, "per_nm²": 5.2, "each_further_copy_eV": {"rev-vdW-DF2": 1.77, "r²SCAN+rVV10": 1.89, "optB88-vdW": 1.8, "RPBE": 2.46, "range": "0.69 eV, 35% of their mean size (0.12 eV without RPBE)", "signs": "agree"}, "mean_of_all_copies_eV": {"rev-vdW-DF2": 1.59, "r²SCAN+rVV10": 1.68, "optB88-vdW": 1.6, "RPBE": 2.28}, "in_rev-vdW-DF2": {"copies_by_their_bonds": {"C to 4 Rh; N to 2 Rh": 6}, "bonds_to_the_slab_Å": {"C–Rh": "2.01 to 2.40", "N–Rh": "2.12 to 2.14"}, "to_the_nearest_other_copy_Å": "3.24 to 3.42", "mean_bader_charge_e": -0.6, "work_function_eV": 6.27, "largest_move_of_a_slab_atom_Å": 0.14, "the_last_copy's_wavenumbers_cm-1": "223 310 329 381 410 1461", "structure_Å": "C 1.49 4.04 1.11; N 0.34 4.04 1.63; C 1.49 9.43 1.11; N 0.34 9.43 1.63; C 4.34 6.74 1.19; N 3.19 6.74 1.70; C 4.34 1.35 1.19; N 3.19 1.35 1.70; C 6.52 9.43 1.14; N 7.70 9.43 1.60; C 6.52 4.04 1.14; N 7.69 4.04 1.60"}}, {"copies": 8, "per_nm²": 6.9, "each_further_copy_eV": {"rev-vdW-DF2": 2.05, "r²SCAN+rVV10": 2.18, "optB88-vdW": 2.08, "RPBE": 2.75, "range": "0.70 eV, 31% of their mean size (0.13 eV without RPBE)", "signs": "agree"}, "mean_of_all_copies_eV": {"rev-vdW-DF2": 1.7, "r²SCAN+rVV10": 1.81, "optB88-vdW": 1.72, "RPBE": 2.4}, "in_rev-vdW-DF2": {"copies_by_their_bonds": {"C to 4 Rh; N to 2 Rh": 8}, "bonds_to_the_slab_Å": {"C–Rh": "2.02 to 2.32", "N–Rh": "2.16"}, "to_the_nearest_other_copy_Å": "3.18", "mean_bader_charge_e": -0.57, "work_function_eV": 6.51, "largest_move_of_a_slab_atom_Å": 0.13, "the_last_copy's_wavenumbers_cm-1": "252 312 335 403 403 1500", "structure_Å": "C 6.74 1.52 1.14; N 6.74 0.41 1.73; C 9.43 9.60 1.14; N 9.43 8.49 1.73; C 4.04 9.60 1.14; N 4.04 8.49 1.74; C 9.43 4.21 1.14; N 9.43 3.10 1.73; C 6.74 6.91 1.14; N 6.74 5.80 1.73; C 1.35 1.52 1.14; N 1.35 0.41 1.73; C 1.35 6.91 1.14; N 1.35 5.80 1.73; C 4.04 4.21 1.14; N 4.04 3.10 1.73"}}, {"copies": 9, "per_nm²": 7.7, "each_further_copy_eV": {"rev-vdW-DF2": 4.1, "r²SCAN+rVV10": 4.39, "optB88-vdW": 4.01, "RPBE": 4.82, "range": "0.81 eV, 19% of their mean size (0.38 eV without RPBE)", "signs": "agree"}, "mean_of_all_copies_eV": {"rev-vdW-DF2": 1.97, "r²SCAN+rVV10": 2.09, "optB88-vdW": 1.98, "RPBE": 2.67}, "in_rev-vdW-DF2": {"copies_by_their_bonds": {"C to 4 Rh; N to 2 Rh": 8, "C to 2 Rh": 1}, "bonds_to_the_slab_Å": {"C–Rh": "1.96 to 2.48", "N–Rh": "2.11 to 2.17"}, "to_the_nearest_other_copy_Å": "2.71 to 3.06", "mean_bader_charge_e": -0.52, "work_function_eV": 6.88, "largest_move_of_a_slab_atom_Å": 0.28, "the_last_copy_is_bonded": "C to 4 Rh; N to 2 Rh", "the_last_copy's_wavenumbers_cm-1": "254 318 348 401 413 1519", "structure_Å": "C 4.04 3.80 1.13; N 4.06 4.90 1.72; C 1.66 6.66 1.22; N 0.53 6.71 1.76; C 6.71 1.15 1.15; N 6.74 2.27 1.72; C 1.33 9.43 1.03; N 1.40 10.47 1.74; C 1.28 2.73 1.72; N 1.53 2.79 2.88; C 4.16 9.82 1.19; N 4.07 8.68 1.72; C 9.43 3.73 1.14; N 9.33 4.86 1.69; C 9.32 9.27 1.18; N 9.30 10.41 1.71; C 6.73 6.50 1.16; N 6.77 7.62 1.73"}}, {"copies": 10, "per_nm²": 8.6, "each_further_copy_eV": {"rev-vdW-DF2": 3.88, "r²SCAN+rVV10": 4.26, "optB88-vdW": 3.58, "RPBE": 4.24, "range": "0.68 eV, 17% of their mean size (0.68 eV without RPBE)", "signs": "agree"}, "mean_of_all_copies_eV": {"rev-vdW-DF2": 2.16, "r²SCAN+rVV10": 2.31, "optB88-vdW": 2.14, "RPBE": 2.82}, "in_rev-vdW-DF2": {"copies_by_their_bonds": {"C to 4 Rh; N to 2 Rh": 6, "C to 2 Rh": 4}, "bonds_to_the_slab_Å": {"C–Rh": "1.95 to 2.37", "N–Rh": "2.12 to 2.15"}, "to_the_nearest_other_copy_Å": "2.80 to 2.91", "mean_bader_charge_e": -0.45, "work_function_eV": 7.61, "largest_move_of_a_slab_atom_Å": 0.18, "the_last_copy_is_bonded": "C to 2 Rh", "the_last_copy's_wavenumbers_cm-1": "110 159 317 359 417 1964", "structure_Å": "C 9.50 9.69 1.09; N 9.48 8.57 1.66; C 4.03 9.71 1.10; N 4.00 8.58 1.67; C 6.77 2.92 1.70; N 6.62 3.17 2.85; C 6.73 6.46 1.15; N 6.74 7.58 1.70; C 1.32 10.55 1.70; N 1.46 10.30 2.85; C 9.36 3.78 1.09; N 9.38 4.91 1.67; C 4.05 3.76 1.10; N 4.09 4.89 1.67; C 1.51 2.68 1.68; N 0.72 2.73 2.57; C 1.35 7.02 1.15; N 1.35 5.89 1.70; C 6.57 10.79 1.68; N 7.36 10.74 2.57"}}, {"copies": 12, "per_nm²": 10.3, "each_further_copy_eV": {"rev-vdW-DF2": 3.81, "r²SCAN+rVV10": 4.09, "optB88-vdW": 3.85, "RPBE": 4.62, "range": "0.81 eV, 20% of their mean size (0.28 eV without RPBE)", "signs": "agree"}, "mean_of_all_copies_eV": {"rev-vdW-DF2": 2.44, "r²SCAN+rVV10": 2.61, "optB88-vdW": 2.42, "RPBE": 3.12}, "in_rev-vdW-DF2": {"copies_by_their_bonds": {"C to 4 Rh; N to 2 Rh": 8, "C to 2 Rh": 4}, "bonds_to_the_slab_Å": {"C–Rh": "1.96 to 2.44", "N–Rh": "2.12 to 2.17"}, "to_the_nearest_other_copy_Å": "2.66 to 2.93", "mean_bader_charge_e": -0.43, "work_function_eV": 8.02, "largest_move_of_a_slab_atom_Å": 0.27, "the_last_copy_is_bonded": "C to 2 Rh", "the_last_copy's_wavenumbers_cm-1": "99 137 245 333 349 2001", "structure_Å": "C 1.35 3.13 1.83; N 1.34 3.34 2.99; C 1.35 7.05 1.14; N 1.35 5.96 1.73; C 6.74 6.45 1.15; N 6.74 7.56 1.72; C 9.42 9.47 1.05; N 9.48 8.39 1.70; C 4.07 4.00 1.06; N 4.09 5.09 1.71; C 6.74 10.55 1.82; N 6.74 10.47 3.00; C 1.35 10.18 1.76; N 1.35 9.78 2.87; C 4.43 1.35 1.21; N 3.30 1.33 1.74; C 4.05 9.47 1.05; N 4.00 8.39 1.70; C 9.41 4.00 1.06; N 9.38 5.09 1.71; C 9.04 1.35 1.21; N 10.17 1.33 1.74; C 6.74 3.07 1.80; N 6.73 3.33 2.95"}}, {"copies": 13, "per_nm²": 11.2, "each_further_copy_eV": {"rev-vdW-DF2": 5.45, "r²SCAN+rVV10": 5.93, "optB88-vdW": 5.24, "RPBE": 6.04, "range": "0.80 eV, 14% of their mean size (0.69 eV without RPBE)", "signs": "agree"}, "mean_of_all_copies_eV": {"rev-vdW-DF2": 2.67, "r²SCAN+rVV10": 2.86, "optB88-vdW": 2.64, "RPBE": 3.35}, "in_rev-vdW-DF2": {"copies_by_their_bonds": {"C to 4 Rh; N to 2 Rh": 7, "C to 2 Rh": 5, "C to 1 Rh": 1}, "bonds_to_the_slab_Å": {"C–Rh": "1.95 to 2.44", "N–Rh": "2.09 to 2.16"}, "to_the_nearest_other_copy_Å": "2.55 to 2.92", "mean_bader_charge_e": -0.39, "work_function_eV": 8.52, "largest_move_of_a_slab_atom_Å": 0.36, "the_last_copy_is_bonded": "C to 2 Rh", "the_last_copy's_wavenumbers_cm-1": "121 122 277 341 351 1978", "structure_Å": "C 1.21 7.03 1.14; N 1.25 5.89 1.67; C 6.81 6.44 1.14; N 6.81 7.55 1.71; C 1.27 10.45 1.75; N 1.51 10.23 2.88; C 7.04 10.58 1.81; N 7.11 10.48 2.98; C 9.47 1.39 1.02; N 9.53 0.34 1.73; C 9.44 4.01 1.05; N 9.40 5.08 1.71; C 3.74 6.78 1.50; N 4.03 6.70 2.65; C 3.72 9.41 1.08; N 4.81 9.35 1.71; C 1.20 2.79 1.82; N 1.28 2.87 2.99; C 7.42 2.83 2.17; N 7.24 2.99 3.32; C 3.73 1.36 1.14; N 4.84 1.39 1.72; C 3.80 4.04 1.12; N 4.93 4.11 1.67; C -1.29 8.19 1.70; N -1.14 8.17 2.88"}}, {"copies": 14, "per_nm²": 12.0, "each_further_copy_eV": {"rev-vdW-DF2": 5.33, "r²SCAN+rVV10": 5.65, "optB88-vdW": 5.29, "RPBE": 5.75, "range": "0.46 eV, 8% of their mean size (0.36 eV without RPBE)", "signs": "agree"}, "mean_of_all_copies_eV": {"rev-vdW-DF2": 2.86, "r²SCAN+rVV10": 3.06, "optB88-vdW": 2.83, "RPBE": 3.52}, "in_rev-vdW-DF2": {"copies_by_their_bonds": {"C to 4 Rh; N to 2 Rh": 8, "C to 1 Rh": 5, "C to 2 Rh": 1}, "bonds_to_the_slab_Å": {"C–Rh": "1.95 to 2.37", "N–Rh": "2.09 to 2.15"}, "to_the_nearest_other_copy_Å": "2.36 to 2.77", "mean_bader_charge_e": -0.37, "work_function_eV": 8.95, "largest_move_of_a_slab_atom_Å": 0.62, "the_last_copy_is_bonded": "C to 2 Rh", "the_last_copy's_wavenumbers_cm-1": "73 145 301 348 387 1991", "structure_Å": "C 3.77 3.98 1.06; N 4.90 3.98 1.63; C 3.82 9.56 1.09; N 4.94 9.55 1.68; C 6.72 1.53 1.17; N 5.59 1.45 1.72; C 7.95 10.83 2.60; N 7.98 11.06 3.74; C 2.04 5.23 2.22; N 1.86 5.08 3.37; C 2.15 8.27 2.26; N 2.03 8.44 3.41; C 9.47 1.37 1.00; N 10.55 1.38 1.67; C 7.42 5.06 2.23; N 7.25 4.76 3.35; C 7.37 8.06 2.20; N 7.14 8.01 3.34; C 3.87 6.75 1.06; N 4.98 6.73 1.67; C 9.19 3.98 1.13; N 10.36 4.00 1.61; C 9.39 9.39 1.08; N 10.51 9.40 1.66; C 9.25 6.70 1.08; N 10.38 6.71 1.64; C 2.59 1.19 1.67; N 2.60 1.82 2.67"}}, {"copies": 16, "per_nm²": 13.8, "each_further_copy_eV": {"rev-vdW-DF2": 4.94, "r²SCAN+rVV10": 5.36, "optB88-vdW": 4.88, "RPBE": 5.79, "range": "0.91 eV, 17% of their mean size (0.48 eV without RPBE)", "signs": "agree"}, "mean_of_all_copies_eV": {"rev-vdW-DF2": 3.12, "r²SCAN+rVV10": 3.35, "optB88-vdW": 3.08, "RPBE": 3.8}, "in_rev-vdW-DF2": {"copies_by_their_bonds": {"C to 1 Rh": 8, "C to 4 Rh; N to 2 Rh": 8}, "bonds_to_the_slab_Å": {"C–Rh": "1.96 to 2.24", "N–Rh": "2.11"}, "to_the_nearest_other_copy_Å": "2.58", "mean_bader_charge_e": -0.33, "work_function_eV": 9.0, "largest_move_of_a_slab_atom_Å": 0.34, "the_last_copy_is_bonded": "C to 4 Rh; N to 2 Rh", "the_last_copy's_wavenumbers_cm-1": "308 368 403 448 548 1493", "structure_Å": "C 7.43 2.70 2.20; N 7.26 2.69 3.36; C 2.05 5.39 2.20; N 1.87 5.39 3.36; C 2.04 2.70 2.20; N 1.87 2.69 3.37; C 7.43 10.78 2.20; N 7.26 10.78 3.37; C 7.43 8.09 2.20; N 7.26 8.09 3.36; C 2.04 10.78 2.20; N 1.87 10.78 3.37; C 2.04 8.09 2.20; N 1.87 8.09 3.37; C 9.29 9.43 1.02; N 10.39 9.43 1.65; C 3.90 4.04 1.01; N 5.00 4.04 1.65; C 3.90 1.35 1.02; N 5.00 1.35 1.65; C 3.90 6.74 1.01; N 5.00 6.74 1.65; C 3.90 9.43 1.01; N 5.00 9.43 1.65; C 9.29 6.74 1.01; N 10.39 6.74 1.65; C 9.29 1.35 1.02; N 10.39 1.35 1.65; C 7.43 5.39 2.20; N 7.26 5.39 3.36; C 9.29 4.04 1.01; N 10.39 4.04 1.65"}}], "denser_layers": "The search stopped once further copies bound over 3.5 eV more weakly than a lone one on PET-MAD. The last rows may lie past any real saturation.", "unevenness": "In rev-vdW-DF2 these counts lie above patches of a thinner and a denser layer: 9 (0.20 eV a cell), 13 (0.28 eV a cell), 14 (0.45 eV a cell). Either the copies gather into islands, or the cell or the search missed a lower arrangement.", "whether_the_methods_agree_on_further_copies": {"margin_eV": 0.05, "on_each_member's_sign": {"agree": 10, "disagree": 0}, "on_each_pair's_order": {"agree": 42, "disagree": 2, "too_close_to_tell": 1}}, "run_times": ["a search for a fragment's layers with the learned potential PET-MAD (112 atoms): 3,799 s on 16 vCPUs (AMD EPYC).", "anneals by molecular dynamics, and relaxations with a learned potential, and not DFT, 10 runs (82 to 112 atoms): 85 to 162 s each on one shared H100.", "relaxations with a learned potential, and not DFT, 10 runs (82 to 112 atoms): 1 to 3 s each on one shared H100.", "rev-vdW-DF2 relaxation of a slab in our DFT code, 39 runs (80 to 112 atoms): 55 to 484 s each on 16 vCPUs (AMD EPYC, Intel Xeon).", "rev-vdW-DF2 single point on a slab in our DFT code, with a search for lower electronic states, 12 runs (80 to 112 atoms): 36 to 2,398 s each on 16 vCPUs (AMD EPYC, Intel Xeon).", "r²SCAN+rVV10 single point on a slab in our DFT code, with a search for lower electronic states, 11 runs (80 to 112 atoms): 157 to 669 s each on 16 vCPUs (AMD EPYC, Intel Xeon).", "optB88-vdW single point on a slab in our DFT code, with a search for lower electronic states, 11 runs (80 to 112 atoms): 61 to 262 s each on 16 vCPUs (AMD EPYC, Intel Xeon).", "RPBE single point on a slab in our DFT code, with a search for lower electronic states, 11 runs (80 to 112 atoms): 62 to 283 s each on 16 vCPUs (AMD EPYC, Intel Xeon).", "rev-vdW-DF2 force constants of an adsorbate by finite differences in our DFT code, 10 runs (82 to 112 atoms): 229 to 1,073 s each on 16 vCPUs (AMD EPYC, Intel Xeon)."]}